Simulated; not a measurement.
{"formula": "Mn3FeO8", "space_group": "R-3m", "property": "magnetic ordering temperature, exchange couplings and magnons", "method": {"name": "r²SCAN+U+rVV10 (U = 1.7 eV on Mn and 2.5 eV on Fe) fit to collinear orders' energies, with a classical Monte Carlo", "program": "The DFT code and UppASD 6.0.2", "known_error": "On oxides and fluorides with a U it was mostly too low, and came within a quarter of the measured ordering temperature for 7 of 9 in our first test but only 1 of 11 in a second, where it gave 0.1 to 2 times the measured one, and it was far too high for a ferromagnetic iodide."}, "notes": ["These values belong to the calculated collinear order, which may well not be the real one, and another order would have others.", "The couplings are from the energies of collinear orders, with the relaxed crystal held. 23 runs were made, in cells of up to 24 atoms. The k-meshes have 32 to 64 points.", "The Curie–Weiss temperature is much rougher than an ordering temperature, and can have the wrong sign where couplings compete.", "With a U the couplings and magnons may still be too strong. Classical spins order too low, which can hide that in the temperature.", "The remaining notes are on the crystal's structure and ground state.", "In our tests on oxides, the gap in r²SCAN with a U missed measured ones by 0.5 eV on average, and was about as often too wide as too narrow.", "r²SCAN+U+rVV10 can choose the wrong magnetic order, or give one to a crystal that really has none."], "caution": "Some of these results are doubtful; see the notes after them.", "values": {"curie_temperature_K": null}, "structure": {"cell": {"a": 5.709, "c": 13.243}, "sites": [["Mn", "9d", 0.5, 0, 0.5], ["Fe", "3b", 0, 0, 0.5], ["O", "6c", 0, 0, 0.238], ["O", "18h", 0.1675, 0.8325, 0.0951]], "relaxed_in": "r²SCAN+U+rVV10 (U = 1.7 eV on Mn and 2.5 eV on Fe)", "starting_structure": "a calculated one from the Alexandria database"}, "ground_state": {"method": "r²SCAN+U+rVV10", "program": "dft", "energy_above_hull_meV_per_atom": 147, "magnetic_order": "ferromagnetic", "kind_of_order_is_decided_in_this_method": false}, "notes_on_the_results": {"notes": ["The fit is too poor for any of the figures below to be given as a value. Such a misfit comes from couplings of more than two spins, from orbitals that are filled differently in different orders, or from longer couplings than could be fitted.", "They are fitted to E = −Σ J e·e over pairs of unit vectors, so a positive J favours parallel spins. There are 7 couplings, out to 5.5 Å, which take in those of longer bonds. Of the couplings, 5 are too small to tell from none, and taken as none. The fit has no separate term for 2 bonds within that reach, the shortest at 5.51 Å, so their couplings are either missing or taken in by others. The fit misses the energies by 1.9 meV per spin, where those energies span 25 meV per spin. The spins are Mn 3.0 and Fe 2.0 μB, by the orders' net moments.", "The chief couplings in meV, each with the first atom's number of such neighbours: Mn–Mn +6.16 (4 at 2.85 Å); Mn–Fe +3.54 (2 at 2.85 Å).", "All of one atom's couplings add up to: Mn +31.7, Fe +21.3 meV.", "In the model this order is stable against every small turn, so no spiral, canting or other order lies lower.", "In a classical Monte Carlo (UppASD) it orders at 53 K, against 115 K in mean field. In one direction its order has next to no stiffness, since its layers or chains are hardly coupled or since couplings cancel, and a lone layer or chain of such spins never quite orders. So the Monte Carlo's figure is only an estimate: the temperature at which the order spreads across the finite sample that was simulated, or across one of its layers. Whether and where the real crystal orders would depend on its anisotropy and on quantum fluctuations, which are left out. The Curie–Weiss temperature is +115 K for these classical spins.", "Magnons, by UppASD's linear spin-wave theory without anisotropy: their band is 32 meV wide, and some spins twist almost freely, at least in one direction, so no stiffness is given for the long waves.", "With the same couplings, quantum spins that all had one S would have mean-field and Curie–Weiss temperatures (S + 1)/S times as large as these classical ones. But the model's moments differ in size, and if the real spins do too, no such factor holds.", "The remaining notes are on the crystal's structure and ground state.", "Another structure of this formula, one from the Materials Project in space group P6_3mc, lies 32 meV per atom below the crystal.", "The magnetic order is undecided, since the lowest states are too close to rank with confidence.", "The gap depends on the order: in r²SCAN+U+rVV10 and on the same k-points, another state, with opposed spins and no net moment, has a gap that is 0.23 eV wider."]}, "run_times": {"this_property": ["r²SCAN+U+rVV10 single point, 4 runs (12 atoms, 4×4×4 k-mesh, spin-polarised): 9 to 29 s each on 4 vCPUs, summing to 76 s.", "r²SCAN+U+rVV10 single point, 19 runs (24 atoms, spin-polarised): from 9 s (32 k-points) to 28 s (36 k-points) on 16 vCPUs, summing to 5.2 min.", "UppASD, classical Heisenberg Monte Carlo temperature scan with the model's ground state and spin waves (4 spins and 12 couplings per cell, supercells of some thousands of spins): 63 s on 16 vCPUs (AMD EPYC).", "Together these used 1.7 vCPU-hours."]}}